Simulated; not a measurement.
{"formula": "TaCoRhCu", "space_group": "Pmmm", "property": "electric field gradients and quadrupole couplings", "method": {"name": "r²SCAN", "program": "dft", "known_error": "In our tests on 74 crystals, 83 quadrupole couplings of various elements lay typically 10% from the measured ones, and within 25% four times in five, though small ones can be far off."}, "notes": ["The gradients are for atoms at rest. Vzz is the tensor's principal value of largest size. A coupling is the size of eQVzz/h, for the isotope's tabulated quadrupole moment Q (Stone, IAEA, INDC(NDS)-0833, 2021).", "Spin–orbit coupling is left out, which can move the gradients at and beside Ta. In our tests it moved some heavy elements' by next to nothing, and Bi's in Bi₂Se₃ by over half.", "The remaining notes are on the crystal's structure and ground state.", "r²SCAN puts the magnetic metals Cr, Fe and Co too low in energy beside many of their compounds, so one that has been made can seem unstable, most of all where that element is among its competing phases."], "caution": "Some of these results are doubtful; see the notes after them.", "structure": {"cell": {"a": 3.469, "b": 3.824, "c": 3.938}, "sites": [["Ta", "1a", 0, 0, 0], ["Co", "1f", 0.5, 0.5, 0], ["Rh", "1d", 0.5, 0, 0.5], ["Cu", "1g", 0, 0.5, 0.5]], "relaxed_in": "r²SCAN", "starting_structure": "a calculated one from the Alexandria database"}, "values": {"sites": {"Ta": {"Vzz_1e21_V_per_m2": 3.85, "asymmetry": 0.08, "isotope": "181Ta", "quadrupole_coupling_size_MHz": 295, "highest_NQR_line_MHz": 63.2}, "Co": {"Vzz_1e21_V_per_m2": -3.18, "asymmetry": 0.88, "isotope": "59Co", "quadrupole_coupling_size_MHz": 32.3, "highest_NQR_line_MHz": 6.35}, "Rh": {"Vzz_1e21_V_per_m2": -7.29, "asymmetry": 0.71}, "Cu": {"Vzz_1e21_V_per_m2": 2.38, "asymmetry": 0.85, "Vzz_axis": "along c", "isotope": "63Cu", "quadrupole_coupling_size_MHz": 12.7, "highest_NQR_line_MHz": 7.05}}}, "ground_state": {"method": "r²SCAN", "program": "dft", "energy_above_hull_meV_per_atom": 69, "magnetic_order": "none"}, "notes_on_the_results": {"notes": ["By Löwdin's projections, Cu's d orbitals hold 9.65 electrons, and dxy + dx²−y² − (dxz + dyz)/2 − dz² is +0.03, with z along the axis of Vzz. These counts move charge from anions to cations, so they compare only between sites with like neighbours, and to about 0.03 electron. A positive imbalance makes Vzz more positive, but uneven p orbitals, which aren't counted, often outweigh it.", "At Ta, Co and Rh, a coarser mesh of k-points may change the gradient by up to a quarter, or by 0.04 × 10²¹ V/m² where it is small.", "Where the asymmetry is near 1, Vzz's sign and axis say little."]}, "run_times": {"this_property": ["r²SCAN single point with electric field gradients, 2 runs (4 atoms): 12 s (7,616 k-points) and 36 s (19,152 k-points) on 16 vCPUs (AMD EPYC).", "r²SCAN single point (4 atoms, 4,004 k-points): 45 s on 4 vCPUs (AMD EPYC).", "Together these used 16 vCPU-minutes."]}}